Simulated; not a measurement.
{"formula": "Sr3Co3N5", "space_group": "P-1", "property": "Bader charges", "method": {"name": "r²SCAN, with Bader's analysis of the density", "program": "our DFT code", "known_error": "In our tests on over 100 crystals, our DFT code's and VASP's mean charges of an element differed by 0.01 e in the median, and by about 0.3 e at most, in perchlorates, where our DFT code's match a calculation with all the electrons."}, "notes": ["Sites are numbered by element in the order of the structure's list, and are given only where an element's atoms differ by 0.05 e or more.", "A Bader charge is not an oxidation state: in a salt it's usually smaller, and in an alloy it also counts how the atoms share the space.", "Our own script averages the atoms' charges, and gives any maximum of the density on a bond between two like atoms of a non-metal or metalloid to those atoms.", "Electrons between the atoms, as in an electride, count as an atom's unless the density has a maximum there.", "The remaining notes are on the crystal's structure and ground state.", "r²SCAN can give a metal moments that are too large, or that the real one lacks, and can choose the wrong order.", "r²SCAN puts the magnetic metals Cr, Fe and Co too low in energy beside many of their compounds, so this crystal's energy above the hull may be too high."], "caution": "The crystal's structure or ground state is in some doubt; see the notes after the results.", "values": {"mean_charges_e": {"Sr": 1.45, "Co": 1.02, "N": -1.48}, "charges_of_unlike_sites_e": {"N1": -1.43, "N2": -1.56, "N3": -1.57, "N4": -1.47, "N5": -1.39}, "mean_basin_volumes_Å3": {"Sr": 17.2, "Co": 10.2, "N": 15.1}}, "structure": {"cell": {"a": 5.66, "b": 7.176, "c": 8.559, "alpha": 108.55, "beta": 103.98, "gamma": 94.59}, "sites": [["Sr", "2i", 0.1697, 0.3638, 0.3728], ["Sr", "2i", 0.1541, 0.1782, 0.7046], ["Sr", "2i", 0.3126, 0.9135, 0.109], ["Co", "2i", 0.1901, 0.4584, 0.0706], ["Co", "2i", 0.41, 0.8207, 0.4732], ["Co", "2i", 0.3954, 0.6152, 0.7933], ["N", "2i", 0.1353, 0.5566, 0.8829], ["N", "2i", 0.3126, 0.2142, 0.0214], ["N", "2i", 0.2589, 0.0312, 0.4116], ["N", "2i", 0.2971, 0.7166, 0.618], ["N", "2i", 0.4303, 0.6163, 0.2775]], "relaxed_in": "r²SCAN", "starting_structure": "a calculated one from the Materials Project"}, "ground_state": {"method": "r²SCAN", "program": "our DFT code", "energy_above_hull_meV_per_atom": 82, "magnetic_order": "antiferromagnetic"}, "notes_on_the_results": {"notes": ["The remaining notes are on the crystal's structure and ground state.", "The crystal's relaxation moved far from the starting structure.", "Without a U, r²SCAN may turn an insulating nitride with moments into a metal: in our tests HSE06 opened a gap of over 0.3 eV in 12 of 40 such metals."]}, "run_times": {"this_property": ["Our DFT code, r²SCAN single point with Bader charges (44 atoms, 160 k-points, spin-polarised): 5.2 min on 16 vCPUs (AMD EPYC)."]}}